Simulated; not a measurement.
{"formula": "ScHf4N5", "space_group": "I4/m", "property": "dilute substitutional solute", "of": {"solute": "Te"}, "method": {"name": "r²SCAN supercell, relaxed in a fixed cell and corrected for its strain", "program": "dft", "known_error": "In pure non-magnetic metals, plain r²SCAN missed 22 measured heats of solution by 0.13 eV on average and up to 0.5, 32 changes of volume by 0.6 Å³ and up to 3.8, with transition metals' the worst, and 18 bindings with a vacancy by 0.07 eV and up to 0.2, and all three heats at saturation were 0.3 to 0.7 eV too high; no compound was checked."}, "notes": ["One atom of Te took the place of one of N or Hf or Sc in a supercell of 80 atoms that repeats every 10.1 Å, and the atoms were relaxed in the fixed cell. Each of four unlike sites was calculated.", "An element's sites are numbered in the order in which the structure lists them.", "The values leave out spin–orbit coupling."], "structure": {"cell": {"a": 7.139, "c": 4.519}, "sites": [["Sc", "2a", 0, 0, 0], ["Hf", "8h", 0.201, 0.3974, 0], ["N", "2b", 0, 0, 0.5], ["N", "8h", 0.0987, 0.6992, 0]], "relaxed_in": "r²SCAN", "starting_structure": "a calculated one from the Alexandria database"}, "values": {"replaces": "N", "site": ["N", "2b", 0, 0, 0.5], "heat_of_solution_from_its_element_eV": 6.04, "chemical_potential_of_the_replaced_atom_for_that_heat_from_its_element_eV": -3.46, "heat_of_solution_at_saturation_eV": 7.73, "change_of_volume_Å3_per_solute_atom": 23.5}, "ground_state": {"method": "r²SCAN", "program": "dft", "energy_above_hull_meV_per_atom": 10, "magnetic_order": "none"}, "notes_on_the_results": {"notes": ["Its heat of solution on N1 is 6.04 eV, counted from trigonal Te (space group P3_121). That is for the growth of the host that favours the solute most, with a chemical potential, counted from the element at 0 K, of −3.46 eV for N, in equilibrium with solid HfN from OQMD and solid Hf₃N₂ from the Materials Project. The heat would be 6.37 eV on N2, 7.59 eV on Hf and 8.05 eV on Sc, in the growth that favours each. So those differences needn't be site preferences. The Te prefers the site of N1 to that of Hf by 3.26 eV where the host is grown poorest in N, and the site of Hf to that of N1 by 0.16 eV where it is poorest in Hf or Sc. At saturation the heat on N1 is 7.73 eV, with chemical potentials, counted from the elements at 0 K, of −1.68 eV for Te and −3.46 eV for N, in equilibrium with solid ScHfN₂ from Alexandria, solid Hf₃N₂ from the Materials Project and solid Sc₃Te₄ (structure by analogy). That heat depends on how stable solid ScHfN₂ and solid Sc₃Te₄ really are, for which only a predicted structure was used. The higher the heat at saturation, the less dissolves.", "With the Te on N1, relaxing moves the nearest atoms: 4 Hf by 0.31 Å outwards; 2 Sc by 0.28 Å outwards. The Te stays on the site, and as nearest neighbours has 2 Sc at 2.54 Å and 4 Hf at 2.56 Å. By the cell's stress and the host's bulk modulus, each atom of Te would swell the crystal by 23.5 Å³, or 204% of a mean atom's volume. For the fixed cell's strain, 0.33 eV has been taken off its energy there. For a large misfit, larger cells changed the heats by up to 0.2 eV in our three tests, and may change them by more. This state has no moments, and no run started with one on the solute.", "On N2 the Te would change the volume by +23.9 Å³, and has 1 Sc at 2.51 Å and 5 Hf at 2.56 to 2.59 Å. On Hf it would change the volume by +5.1 Å³, and has 6 N at 2.19 to 2.34 Å. On Sc it would change the volume by +5.9 Å³, and has 6 N at 2.25 Å.", "No site between the atoms was calculated. Each cell was relaxed again after the Te had been pushed 0.3 Å off its place, so that no symmetry could hold it. That gained no more than 0.02 eV. A lower form may still have been missed. Zero-point motion and the entropy of vibrations are left out."]}, "run_times": {"this_property": ["Choice of a supercell: 2 s on 16 vCPUs (AMD EPYC).", "r²SCAN single point, 11 runs: from 27 s (10 atoms, 1,152 k-points) to 9.0 min (80 atoms, 144 k-points) on 16 vCPUs, summing to 27 min.", "r²SCAN relaxation in a fixed cell, 12 runs (80 atoms, 16 k-points): from 22 s to 2.2 min (both of those: 6 steps) on 16 vCPUs, summing to 15 min.", "Together these used 11 vCPU-hours.", "Its runs, timed or not, include those on the perfect crystal, but not any shared ones behind its elements' energies and its competing phases."]}}